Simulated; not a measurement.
{"fragment": "Al(iPr-amd)(CH3)2", "formula": "AlC10H23N2", "abbreviations": {"iPr-amd": "N,N'-diisopropylacetamidinate, C8H17N2"}, "face": "NiAl(110)", "about": "Part of a network of reactions for the thermal atomic layer deposition of NiAl on itself. The slab was cut from the crystal at rev-vdW-DF2's lattice (a = 2.881 Å), and is 6.2 Å thick, with its lowest 50% of atoms held and Al and Ni outermost. In rev-vdW-DF2 it had the lowest surface energy of 8 endings of 5 low-index faces that aren't polar, each in its smallest cell, at chemical potentials midway between those of the film's equilibria with its two neighbouring solids. In rev-vdW-DF2's tests of this slab with Cl, CO and an adatom, a finer k-mesh than the energies' moved an energy of adsorption by up to 0.02 eV (1.2%), a wider cell (where the site was the same) by 0.01 eV (1.1%), and more held layers by 0.04 eV (2.9%), where the percentages are of those energies' mean size.", "method": "Plane-wave PAW DFT. rev-vdW-DF2 made the structures and vibrations, from starts that learned potentials proposed, and r²SCAN+rVV10, optB88-vdW and RPBE are single points on those structures. optB88-vdW is close kin to rev-vdW-DF2, so their agreement shows little, and RPBE has no dispersion, so it binds large fragments too weakly. A star marks what is adsorbed. Each fragment is alone in its cell on a clean face, where a film that grows is crowded and rough. Energies are electronic, with no zero-point energy unless they say so. The slab is Al56Ni56, with its lowest 56 atoms held, in a cell of 1.64 nm² by 27.5 Å, with a dipole correction. Its k-mesh is 2×2 shifted for structures and 3×3 for energies, which are extrapolated from a Gaussian smearing of 0.2 eV. Each energy had a search for lower electronic states. rev-vdW-DF2's also tested for a magnet, and the other methods have spin only where it found one. Free molecules and solids were relaxed in rev-vdW-DF2 too, in cells and meshes of their own, and each method has one cutoff for them and the slab. Atoms count as bonded within 1.22 times the sum of their covalent radii plus 0.1 Å, and hollows of different stacking aren't told apart. Wavenumbers are with the slab held still, so by the reduced mass the stretch of a bond to one of its atoms is too low, by up to about half where that atom is much the lighter.", "search": "The learned potential PET-MAD relaxed 112 starts, which were made by docking it at random sites. It then tried 96 changes to the lowest. Another learned potential relaxed 144 more starts. DFT relaxed 4 of the proposed structures.", "known_errors": ["Against 9 binding energies of H, O and small molecules on Ru, Rh and Ir, derived from measurements, the mean absolute error was 0.33 eV (29% of the mean size) in rev-vdW-DF2, 0.49 (43%) in r²SCAN+rVV10, 0.33 (29%) in optB88-vdW and 0.29 (25%) in RPBE. In rev-vdW-DF2, all of them were too strong. RPBE's error is mostly that of NH₃ and two alkanes, which it binds too weakly or not at all. In rev-vdW-DF2, 7 differences between them of over 0.2 eV (0.61 on average) were 25% off, and 100% had the right sign. So rev-vdW-DF2 missed our pass mark (0.2 eV and 25%, with differences under 50% off and 85% right in sign). Trends between faces are barely tested. No measured case had a halogen, a precursor or a large ligand, or was on Mo or a compound.", "In all 26 whole reactions that were checked against tabulated enthalpies (of metal halides, carbonyls and RuO₄), all four methods put the way from the gaseous precursor to the film too far uphill, by a mean 1.6 to 1.9 eV a molecule (47% to 57% of the mean size). Their spread doesn't show this error, and how it's shared among the steps is unknown.", "A random 75 early fragments were searched again, about three times as hard and from another seed. In rev-vdW-DF2 that found a state over 0.1 eV lower (3% of a mean formation energy) in 6 of them, by at most 0.8 eV. The larger ones among them had had about 50 to 65 starts on PET-MAD, where later ones have 112."], "first_starts_that_became_something_else_on_PET-MAD": {"Al(iPr-amd)(CH3)* + CH3*": 29}, "adsorption_energy_eV": {"reaction": "Al(iPr-amd)(CH3)2(g) → Al(iPr-amd)(CH3)2*", "rev-vdW-DF2": -0.82, "r²SCAN+rVV10": -0.87, "optB88-vdW": -1.03, "RPBE": 0.44, "range": "1.47 eV, 186% of their mean size (0.21 eV without RPBE)", "signs": "differ, but only by RPBE's"}, "formation_energy_eV": {"reaction": "Al(solid) + 10 CH4(g) + 2 NH3(g) → Al(iPr-amd)(CH3)2* + 11.5 H2(g)", "rev-vdW-DF2": 5.86, "r²SCAN+rVV10": 6.78, "optB88-vdW": 5.33, "RPBE": 9.04, "range": "3.71 eV, 55% of their mean size (1.45 eV without RPBE)", "signs": "agree"}, "desorption": {"about": "Whole, by detailed balance with an ideal gas, assuming that every collision sticks with no barrier, on 15 sites a nm². It may react sooner. The adsorbate's atoms vibrate harmonically on a rigid slab, with imaginary modes and those under 50 cm⁻¹ raised to that, which understates the entropy of what is loosely bound.", "°C": [200, 300, 400], "rev-vdW-DF2_zero_point_change_on_adsorbing_eV": 0.0, "free_energy_of_adsorption_at_10_Pa_eV": {"rev-vdW-DF2": [0.58, 0.86, 1.14], "r²SCAN+rVV10": [0.53, 0.81, 1.1], "optB88-vdW": [0.37, 0.65, 0.93]}, "log10_rate_constant_per_s": {"rev-vdW-DF2": [9.9, 11.3, 12.2], "r²SCAN+rVV10": [9.4, 10.9, 11.9], "optB88-vdW": [7.7, 9.5, 10.7], "range": [2.2, 1.8, 1.5]}, "unbound_at_this_structure_or_too_weakly_bound_for_a_rate_in": ["RPBE"]}, "in_rev-vdW-DF2": {"bonded": "no bond to the slab", "bonds_to_the_slab_Å": "none, and the nearest contact is 2.45 Å", "own_bonds_Å": {"Al1–C2": 1.98, "Al1–C6": 1.97, "Al1–C14": 2.37, "C10–C14": 1.5, "Al1–N15": 1.95, "C14–N15": 1.34, "N15–C16": 1.46, "C16–C18": 1.53, "C16–C22": 1.53, "Al1–N26": 1.95, "C14–N26": 1.34, "N26–C27": 1.46, "C27–C29": 1.53, "C27–C33": 1.53}, "bader_charge_e": -0.1, "bader_charges_e": {"Al1": 2.35, "C2": -0.7, "C6": -0.69, "C10": 0.0, "C14": 0.97, "N15": -1.34, "C16": 0.39, "C18": 0.02, "C22": 0.02, "N26": -1.34, "C27": 0.39, "C29": 0.02, "C33": 0.02}, "work_function_eV": {"clean": 4.87, "with_it": 4.76}, "largest_move_of_a_slab_atom_Å": 0.02, "wavenumbers_cm-1": "11 21 28 36 44 47 59 62 82 84 104 114 119 129 138 154 160 180 215 216 230 232 270 274 282 300 374 377 387 417 451 475 553 563 578 593 595 628 658 676 702 822 823 867 900 902 922 926 931 1004 1011 1059 1106 1112 1127 1134 1149 1157 1179 1240 1298 1300 1311 1318 1340 1344 1346 1363 1366 1368 1386 1399 1405 1408 1416 1428 1429 1433 1434 1443 1445 1454 1455 1468 1480 2830 2835 2844 2919 2921 2924 2940 2940 2945 2946 2981 2984 2985 2987 2992 3003 3003 3006 3009 3009 3019 3021 3029", "poses_and_their_eV_above_it_on_the_structures_mesh": [["no bond to the slab", 0.0], ["Al to 2 Al and 1 Ni; N to 1 Al (×2)", 0.0]], "structure_Å": "Al1 0.00 0.00 4.47; C2 -0.94 1.25 3.26; H3 -2.04 1.17 3.33; H4 -0.67 2.30 3.42; H5 -0.66 0.99 2.21; C6 -0.19 0.19 6.42; H7 0.39 -0.57 6.96; H8 -1.24 0.10 6.74; H9 0.16 1.18 6.77; C10 2.30 -2.92 3.42; H11 2.65 -3.38 4.36; H12 1.77 -3.70 2.84; H13 3.18 -2.59 2.85; C14 1.39 -1.77 3.72; N15 1.80 -0.51 3.90; C16 3.18 -0.05 3.87; H17 3.69 -0.48 2.98; C18 3.95 -0.47 5.12; H19 3.99 -1.56 5.24; H20 4.99 -0.10 5.08; H21 3.47 -0.05 6.02; C22 3.18 1.47 3.71; H23 2.70 1.94 4.59; H24 2.62 1.78 2.82; H25 4.20 1.86 3.63; N26 0.06 -1.86 3.87; C27 -0.72 -3.09 3.82; H28 -0.43 -3.67 2.92; C29 -2.19 -2.72 3.69; H30 -2.53 -2.17 4.59; H31 -2.36 -2.07 2.82; H32 -2.82 -3.61 3.59; C33 -0.49 -3.97 5.06; H34 -1.10 -4.88 4.99; H35 0.56 -4.28 5.15; H36 -0.77 -3.42 5.97"}, "run_times": ["a search for a fragment's poses with the learned potential PET-MAD (148 atoms): 1,147 s on 16 vCPUs (AMD EPYC).", "relaxations with a learned potential, and not DFT (148 atoms): 35 s on one shared H100.", "rev-vdW-DF2 relaxation of a slab, 5 runs (112 to 148 atoms): 39 to 381 s each on 16 vCPUs (AMD EPYC).", "rev-vdW-DF2 single point on a slab, with a search for lower electronic states, 4 runs (112 to 148 atoms): 33 to 547 s each on 16 vCPUs (AMD EPYC).", "r²SCAN+rVV10 single point on a slab, with a search for lower electronic states, 2 runs (112 to 148 atoms): 213 to 738 s each on 16 vCPUs (AMD EPYC, Intel Xeon).", "optB88-vdW single point on a slab, with a search for lower electronic states, 2 runs (112 to 148 atoms): 73 to 273 s each on 16 vCPUs (AMD EPYC, Intel Xeon).", "RPBE single point on a slab, with a search for lower electronic states, 2 runs (112 to 148 atoms): 48 to 98 s each on 16 vCPUs (AMD EPYC, Intel Xeon).", "rev-vdW-DF2 force constants of an adsorbate by finite differences in the DFT code, 6 runs (148 atoms): 1,059 to 6,265 s each on 16 vCPUs (AMD EPYC, Intel Xeon)."]}